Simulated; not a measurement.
{"material": "amorphous Al₀.₉Hf₀.₁O₁.₅₅ on GaN", "family": "amorphous insulators on GaN and silicon carbide", "design": {"channel": "GaN", "host": "Al", "guest": "Hf", "share": 0.1, "nitrogen": 0}, "what": "one periodic stack of amorphous Al₀.₉Hf₀.₁O₁.₅₅ and GaN(0001), with two interfaces", "formula": "Al44Ga120Hf5H18N120O85", "method": "Quenched from the melt with the learned potential PET-MAD, and partly relaxed in r²SCAN with the channel's inner planes held. The barriers use this stack's line-up, HSE06 edges for the channel, and dielectric-dependent PBE0 edges for the vibrating glass. The channel is two mirrored halves, whose backs are capped with hydrogen and face each other across a gap.", "check_against_measurements": {"summary": "Barriers for holes were compared with 18 photoemission values from three groups, mostly of simple oxides on GaN. A change of insulator within one group's values was 0.63 eV off, against 1.03 eV for predicting no change, but among the metal oxides alone it was hardly better than predicting no change. Barriers for electrons failed the same check (1.6 eV off, no better than no change), and oxynitrides, the interface's own dipole and the other properties are unchecked.", "properties": {"barrier for holes": {"bar": "missed, with an error in a change of 0.63 eV, where 0.5 was allowed and predicting no change gives 1.03", "least_change_taken_as_resolved": "0.65 eV"}}, "failed": {"barrier for electrons": "an error in a change of 1.63 eV, against a bar of 0.50 and 1.60 for predicting no change"}}, "known_limit": "Against 12 measured cases on GaN and SiC, ten of this method's conduction edges were within about 0.8 eV, as often high as low. MgO's was about 3 eV too low, and that of an oxide of Al and Ti 1.5 eV too high. So a change in the barrier for electrons between insulators was no better than predicting none.", "caveats": ["By our own rule, a cell is partly crystallised if its cations' strongest Bragg peak is over half a perfect crystal's. Glassy ones have 0.15 to 0.4 of it, and some lie between.", "The hybrid's gaps of these glasses can miss those of real films by about 2 eV either way. Silica's is 9.9 eV against a measured 8.9 (Afanas'ev and Stesmans, 2000), and MgO's barriers on GaN are 2.3 eV for holes and 0.1 for electrons, against a measured 1.2 and 2.8 (Supardan and colleagues, 2019)."], "against_photoemission": "This very pair wasn't compared. In the check's Al₂O₃ on GaN, the insulator's conduction edge over the channel's valence edge is 0.13 eV above the median of 3 series of measurements (whose values span 0.8 eV), and the barrier for holes is within 0.1 eV of the median of 2 series of measurements (whose values span 0.8 eV). This design may miss by another amount.", "quench_ps": 13.8, "partly_crystallised": false, "strongest_bragg_peak_of_the_cations": 0.205, "barriers_ev": {"electrons": 2.354, "holes": 1.598}, "r2scan_gap_at_one_k_point_ev": 2.364, "largest_force_left_ev_angstrom": 0.101, "structure_from_learned_potential": {"lattice_angstrom": [[9.567, 5.524, 0.0], [-9.567, 5.524, 0.0], [0.0, 0.0, 45.248]], "sites_fractional": [["Ga", 0.9996, 0.4992, 0.6184], ["Ga", 0.1691, 0.8356, 0.6177], ["Ga", 0.0089, 0.0066, 0.622], ["Ga", 0.166, 0.3337, 0.6185], ["Ga", 0.337, 0.6668, 0.619], ["Ga", 0.3403, 0.168, 0.617], ["Ga", 0.507, 0.5015, 0.6199], ["Ga", 0.6712, 0.8349, 0.6213], ["Ga", 0.503, 0.9971, 0.6186], ["Ga", 0.6667, 0.3339, 0.6204], ["Ga", 0.8354, 0.6728, 0.6219], ["Ga", 0.8337, 0.1677, 0.6215], ["N", 0.169, 0.667, 0.6061], ["N", 0.3367, 0.9988, 0.6042], ["N", 0.1717, 0.1686, 0.6056], ["N", 0.3377, 0.4995, 0.6061], ["N", 0.5051, 0.8319, 0.6052], ["N", 0.5048, 0.3375, 0.6048], ["N", 0.6697, 0.6691, 0.6063], ["N", 0.8388, 0.0019, 0.6079], ["N", 0.6662, 0.1671, 0.6058], ["N", 0.8331, 0.5049, 0.6065], ["N", 0.0013, 0.8366, 0.6063], ["N", 0.9996, 0.3327, 0.6049], ["Ga", 0.167, 0.6664, 0.5624], ["Ga", 0.3342, 0.9996, 0.5617], ["Ga", 0.1666, 0.1663, 0.5624], ["Ga", 0.3343, 0.4997, 0.5627], ["Ga", 0.5012, 0.8331, 0.5624], ["Ga", 0.5012, 0.3344, 0.5621], ["Ga", 0.6674, 0.6673, 0.563], ["Ga", 0.8342, 0.0003, 0.5637], ["Ga", 0.6669, 0.167, 0.5628], ["Ga", 0.8326, 0.501, 0.563], ["Ga", 0.9994, 0.8337, 0.563], ["Ga", 0.9994, 0.3326, 0.5623], ["N", 0.0, 0.5, 0.5485], ["N", 0.1667, 0.8333, 0.5485], ["N", 0.0, 0.0, 0.5485], ["N", 0.1667, 0.3333, 0.5485], ["N", 0.3333, 0.6667, 0.5485], ["N", 0.3333, 0.1667, 0.5485], ["N", 0.5, 0.5, 0.5485], ["N", 0.6667, 0.8333, 0.5485], ["N", 0.5, 0.0, 0.5485], ["N", 0.6667, 0.3333, 0.5485], ["N", 0.8333, 0.6667, 0.5485], ["N", 0.8333, 0.1667, 0.5485], ["Ga", 0.0, 0.5, 0.5053], ["Ga", 0.1667, 0.8333, 0.5053], ["Ga", 0.0, 0.0, 0.5053], ["Ga", 0.1667, 0.3333, 0.5053], ["Ga", 0.3333, 0.6667, 0.5053], ["Ga", 0.3333, 0.1667, 0.5053], ["Ga", 0.5, 0.5, 0.5053], ["Ga", 0.6667, 0.8333, 0.5053], ["Ga", 0.5, 0.0, 0.5053], ["Ga", 0.6667, 0.3333, 0.5053], ["Ga", 0.8333, 0.6667, 0.5053], ["Ga", 0.8333, 0.1667, 0.5053], ["N", 0.1667, 0.6667, 0.4911], ["N", 0.3333, 1.0, 0.4911], ["N", 0.1667, 0.1667, 0.4911], ["N", 0.3333, 0.5, 0.4911], ["N", 0.5, 0.8333, 0.4911], ["N", 0.5, 0.3333, 0.4911], ["N", 0.6667, 0.6667, 0.4911], ["N", 0.8333, 1.0, 0.4911], ["N", 0.6667, 0.1667, 0.4911], ["N", 0.8333, 0.5, 0.4911], ["N", 0.0, 0.8333, 0.4911], ["N", 1.0, 0.3333, 0.4911], ["Ga", 0.1667, 0.6667, 0.4479], ["Ga", 0.3333, 1.0, 0.4479], ["Ga", 0.1667, 0.1667, 0.4479], ["Ga", 0.3333, 0.5, 0.4479], ["Ga", 0.5, 0.8333, 0.4479], ["Ga", 0.5, 0.3333, 0.4479], ["Ga", 0.6667, 0.6667, 0.4479], ["Ga", 0.8333, 1.0, 0.4479], ["Ga", 0.6667, 0.1667, 0.4479], ["Ga", 0.8333, 0.5, 0.4479], ["Ga", 0.0, 0.8333, 0.4479], ["Ga", 1.0, 0.3333, 0.4479], ["N", 0.0, 0.5, 0.4337], ["N", 0.1667, 0.8333, 0.4337], ["N", 0.0, 0.0, 0.4337], ["N", 0.1667, 0.3333, 0.4337], ["N", 0.3333, 0.6667, 0.4337], ["N", 0.3333, 0.1667, 0.4337], ["N", 0.5, 0.5, 0.4337], ["N", 0.6667, 0.8333, 0.4337], ["N", 0.5, 0.0, 0.4337], ["N", 0.6667, 0.3333, 0.4337], ["N", 0.8333, 0.6667, 0.4337], ["N", 0.8333, 0.1667, 0.4337], ["Ga", 0.0, 0.5, 0.3905], ["Ga", 0.1667, 0.8333, 0.3905], ["Ga", 0.0, 0.0, 0.3905], ["Ga", 0.1667, 0.3333, 0.3905], ["Ga", 0.3333, 0.6667, 0.3905], ["Ga", 0.3333, 0.1667, 0.3905], ["Ga", 0.5, 0.5, 0.3905], ["Ga", 0.6667, 0.8333, 0.3905], ["Ga", 0.5, 0.0, 0.3905], ["Ga", 0.6667, 0.3333, 0.3905], ["Ga", 0.8333, 0.6667, 0.3905], ["Ga", 0.8333, 0.1667, 0.3905], ["N", 0.1667, 0.6667, 0.3763], ["N", 0.3333, 1.0, 0.3763], ["N", 0.1667, 0.1667, 0.3763], ["N", 0.3333, 0.5, 0.3763], ["N", 0.5, 0.8333, 0.3763], ["N", 0.5, 0.3333, 0.3763], ["N", 0.6667, 0.6667, 0.3763], ["N", 0.8333, 1.0, 0.3763], ["N", 0.6667, 0.1667, 0.3763], ["N", 0.8333, 0.5, 0.3763], ["N", 0.0, 0.8333, 0.3763], ["N", 1.0, 0.3333, 0.3763], ["H", 0.3333, 1.0, 0.3538], ["H", 0.1667, 0.1667, 0.3538], ["H", 0.3333, 0.5, 0.3538], ["H", 0.5, 0.8333, 0.3538], ["H", 0.6667, 0.6667, 0.3538], ["H", 0.6667, 0.1667, 0.3538], ["H", 0.8333, 0.5, 0.3538], ["H", 0.0, 0.8333, 0.3538], ["H", 1.0, 0.3333, 0.3538], ["Ga", 0.998, 0.5048, 0.9991], ["Ga", 0.1681, 0.8357, 0.0014], ["Ga", 0.0007, 0.9988, 0.0004], ["Ga", 0.1599, 0.3353, 0.9995], ["Ga", 0.3324, 0.675, 0.0013], ["Ga", 0.3265, 0.1704, 0.9984], ["Ga", 0.4903, 0.5064, 0.9964], ["Ga", 0.6693, 0.8401, 0.0014], ["Ga", 0.5047, 0.0051, 0.0017], ["Ga", 0.6628, 0.3332, 0.0018], ["Ga", 0.8236, 0.6614, 0.0016], ["Ga", 0.8349, 0.1681, 0.9993], ["N", 0.1651, 0.6693, 0.0149], ["N", 0.3368, 0.0078, 0.0143], ["N", 0.161, 0.1687, 0.0144], ["N", 0.3276, 0.5033, 0.0133], ["N", 0.5031, 0.8383, 0.0153], ["N", 0.4944, 0.3397, 0.012], ["N", 0.6575, 0.6666, 0.0139], ["N", 0.837, 0.0035, 0.0147], ["N", 0.67, 0.1702, 0.0145], ["N", 0.8287, 0.4997, 0.0148], ["N", 0.9958, 0.8288, 0.0142], ["N", 0.9954, 0.3367, 0.0138], ["Ga", 0.1662, 0.6666, 0.0577], ["Ga", 0.3341, 0.0017, 0.0574], ["Ga", 0.166, 0.167, 0.0573], ["Ga", 0.333, 0.5001, 0.0569], ["Ga", 0.5005, 0.8339, 0.058], ["Ga", 0.4983, 0.3345, 0.0564], ["Ga", 0.6645, 0.666, 0.0573], ["Ga", 0.8344, 0.0009, 0.0576], ["Ga", 0.6677, 0.1671, 0.0577], ["Ga", 0.8334, 0.5, 0.0577], ["Ga", 0.9994, 0.8327, 0.0576], ["Ga", 0.9993, 0.3337, 0.057], ["N", 0.0, 0.5, 0.0715], ["N", 0.1667, 0.8333, 0.0715], ["N", 0.0, 0.0, 0.0715], ["N", 0.1667, 0.3333, 0.0715], ["N", 0.3333, 0.6667, 0.0715], ["N", 0.3333, 0.1667, 0.0715], ["N", 0.5, 0.5, 0.0715], ["N", 0.6667, 0.8333, 0.0715], ["N", 0.5, 0.0, 0.0715], ["N", 0.6667, 0.3333, 0.0715], ["N", 0.8333, 0.6667, 0.0715], ["N", 0.8333, 0.1667, 0.0715], ["Ga", 0.0, 0.5, 0.1148], ["Ga", 0.1667, 0.8333, 0.1148], ["Ga", 0.0, 0.0, 0.1148], ["Ga", 0.1667, 0.3333, 0.1148], ["Ga", 0.3333, 0.6667, 0.1148], ["Ga", 0.3333, 0.1667, 0.1148], ["Ga", 0.5, 0.5, 0.1148], ["Ga", 0.6667, 0.8333, 0.1148], ["Ga", 0.5, 0.0, 0.1148], ["Ga", 0.6667, 0.3333, 0.1148], ["Ga", 0.8333, 0.6667, 0.1148], ["Ga", 0.8333, 0.1667, 0.1148], ["N", 0.1667, 0.6667, 0.1289], ["N", 0.3333, 1.0, 0.1289], ["N", 0.1667, 0.1667, 0.1289], ["N", 0.3333, 0.5, 0.1289], ["N", 0.5, 0.8333, 0.1289], ["N", 0.5, 0.3333, 0.1289], ["N", 0.6667, 0.6667, 0.1289], ["N", 0.8333, 1.0, 0.1289], ["N", 0.6667, 0.1667, 0.1289], ["N", 0.8333, 0.5, 0.1289], ["N", 0.0, 0.8333, 0.1289], ["N", 1.0, 0.3333, 0.1289], ["Ga", 0.1667, 0.6667, 0.1722], ["Ga", 0.3333, 1.0, 0.1722], ["Ga", 0.1667, 0.1667, 0.1722], ["Ga", 0.3333, 0.5, 0.1722], ["Ga", 0.5, 0.8333, 0.1722], ["Ga", 0.5, 0.3333, 0.1722], ["Ga", 0.6667, 0.6667, 0.1722], ["Ga", 0.8333, 1.0, 0.1722], ["Ga", 0.6667, 0.1667, 0.1722], ["Ga", 0.8333, 0.5, 0.1722], ["Ga", 0.0, 0.8333, 0.1722], ["Ga", 1.0, 0.3333, 0.1722], ["N", 0.0, 0.5, 0.1863], ["N", 0.1667, 0.8333, 0.1863], ["N", 0.0, 0.0, 0.1863], ["N", 0.1667, 0.3333, 0.1863], ["N", 0.3333, 0.6667, 0.1863], ["N", 0.3333, 0.1667, 0.1863], ["N", 0.5, 0.5, 0.1863], ["N", 0.6667, 0.8333, 0.1863], ["N", 0.5, 0.0, 0.1863], ["N", 0.6667, 0.3333, 0.1863], ["N", 0.8333, 0.6667, 0.1863], ["N", 0.8333, 0.1667, 0.1863], ["Ga", 0.0, 0.5, 0.2296], ["Ga", 0.1667, 0.8333, 0.2296], ["Ga", 0.0, 0.0, 0.2296], ["Ga", 0.1667, 0.3333, 0.2296], ["Ga", 0.3333, 0.6667, 0.2296], ["Ga", 0.3333, 0.1667, 0.2296], ["Ga", 0.5, 0.5, 0.2296], ["Ga", 0.6667, 0.8333, 0.2296], ["Ga", 0.5, 0.0, 0.2296], ["Ga", 0.6667, 0.3333, 0.2296], ["Ga", 0.8333, 0.6667, 0.2296], ["Ga", 0.8333, 0.1667, 0.2296], ["N", 0.1667, 0.6667, 0.2437], ["N", 0.3333, 1.0, 0.2437], ["N", 0.1667, 0.1667, 0.2437], ["N", 0.3333, 0.5, 0.2437], ["N", 0.5, 0.8333, 0.2437], ["N", 0.5, 0.3333, 0.2437], ["N", 0.6667, 0.6667, 0.2437], ["N", 0.8333, 1.0, 0.2437], ["N", 0.6667, 0.1667, 0.2437], ["N", 0.8333, 0.5, 0.2437], ["N", 0.0, 0.8333, 0.2437], ["N", 1.0, 0.3333, 0.2437], ["H", 0.3333, 1.0, 0.2663], ["H", 0.1667, 0.1667, 0.2663], ["H", 0.3333, 0.5, 0.2663], ["H", 0.5, 0.8333, 0.2663], ["H", 0.6667, 0.6667, 0.2663], ["H", 0.6667, 0.1667, 0.2663], ["H", 0.8333, 0.5, 0.2663], ["H", 0.0, 0.8333, 0.2663], ["H", 1.0, 0.3333, 0.2663], ["O", 0.8488, 0.5723, 0.9143], ["Al", 0.0207, 0.8475, 0.678], ["O", 0.3335, 0.9594, 0.7613], ["O", 0.1601, 0.489, 0.7065], ["O", 0.3826, 0.0537, 0.8139], ["O", 0.2098, 0.8731, 0.9616], ["Al", 0.9876, 0.2728, 0.7843], ["Al", 0.2239, 0.63, 0.8891], ["Al", 0.1656, 0.5744, 0.7841], ["O", 0.4699, 0.8579, 0.7126], ["Al", 0.6117, 0.8381, 0.8266], ["Al", 0.2924, 0.0831, 0.7844], ["Al", 0.1151, 0.2004, 0.8236], ["O", 0.6674, 0.336, 0.662], ["O", 0.6301, 0.5651, 0.8684], ["Al", 0.9736, 0.5191, 0.9234], ["Al", 0.7106, 0.4874, 0.9388], ["Al", 0.6831, 0.0021, 0.937], ["O", 0.3241, 0.8122, 0.907], ["Al", 0.9223, 0.7067, 0.7269], ["Al", 0.5583, 0.3817, 0.7507], ["Al", 0.6859, 0.7033, 0.7561], ["Al", 0.4936, 0.8097, 0.6779], ["O", 0.0015, 0.8873, 0.7156], ["O", 0.1624, 0.3292, 0.6589], ["Hf", 0.9992, 0.0171, 0.7494], ["Al", 0.8084, 0.219, 0.8924], ["O", 0.5373, 0.4944, 0.6621], ["O", 0.1346, 0.5094, 0.8579], ["O", 0.7717, 0.6586, 0.7864], ["O", 0.5547, 0.8314, 0.9173], ["O", 0.4998, 0.8772, 0.8064], ["O", 0.1087, 0.4147, 0.7621], ["O", 0.2006, 0.7634, 0.8068], ["Hf", 0.7428, 0.6587, 0.8332], ["O", 0.9696, 0.4765, 0.6581], ["O", 0.8097, 0.8862, 0.7541], ["Al", 0.6936, 0.3176, 0.8343], ["O", 0.391, 0.1652, 0.6559], ["Al", 0.2069, 0.2231, 0.8798], ["O", 0.9446, 0.3496, 0.9144], ["O", 0.701, 0.2191, 0.8061], ["O", 0.2513, 0.3459, 0.8489], ["O", 0.4629, 0.9443, 0.6584], ["Al", 0.4825, 0.8519, 0.8821], ["Al", 0.6649, 0.6693, 0.6831], ["O", 0.1215, 0.9033, 0.9076], ["Al", 0.8292, 0.822, 0.9462], ["Al", 0.2813, 0.3832, 0.9306], ["O", 0.0522, 0.0251, 0.6635], ["Hf", 0.3258, 0.4931, 0.6874], ["O", 0.5809, 0.0935, 0.7474], ["Al", 0.0406, 0.5405, 0.6932], ["O", 0.6525, 0.1317, 0.9127], ["O", 0.9926, 0.5369, 0.9606], ["Al", 0.9912, 0.2325, 0.9339], ["O", 0.7401, 0.6508, 0.7209], ["O", 0.2528, 0.7064, 0.757], ["O", 0.3611, 0.7323, 0.9619], ["O", 0.1733, 0.8673, 0.6583], ["O", 0.2806, 0.1082, 0.8719], ["Al", 0.5291, 0.4002, 0.8821], ["Al", 0.0116, 0.3297, 0.7286], ["O", 0.0068, 0.2838, 0.8226], ["O", 0.989, 0.4947, 0.8016], ["O", 0.6571, 0.3306, 0.9608], ["O", 0.4486, 0.5222, 0.9541], ["O", 0.5229, 0.5092, 0.7637], ["Al", 0.9633, 0.7402, 0.8955], ["O", 0.9995, 0.9523, 0.9594], ["O", 0.769, 0.6465, 0.9607], ["O", 0.2837, 0.1662, 0.959], ["Al", 0.1363, 0.1901, 0.6834], ["Al", 0.292, 0.9651, 0.89], ["O", 0.9145, 0.7746, 0.86], ["O", 0.6445, 0.8089, 0.6622], ["O", 0.5364, 0.2936, 0.8512], ["Al", 0.1655, 0.8098, 0.7701], ["O", 0.7224, 0.4001, 0.7637], ["Al", 0.2941, 0.5227, 0.8436], ["O", 0.6446, 0.9185, 0.8625], ["Al", 0.1746, 0.9978, 0.9431], ["Al", 0.3425, 0.996, 0.6717], ["O", 0.8994, 0.3791, 0.709], ["Al", 0.8523, 0.5451, 0.7862], ["Al", 0.3699, 0.1657, 0.8386], ["O", 0.1251, 0.2279, 0.9128], ["O", 0.3486, 0.6554, 0.6598], ["Al", 0.4559, 0.5897, 0.7873], ["O", 0.9865, 0.6705, 0.7597], ["O", 0.8144, 0.1771, 0.6607], ["O", 0.5328, 0.0114, 0.9599], ["O", 0.5482, 0.6517, 0.821], ["O", 0.2923, 0.5452, 0.8041], ["O", 0.0402, 0.099, 0.8576], ["O", 0.3693, 0.3576, 0.8989], ["Al", 0.5537, 0.1938, 0.9321], ["O", 0.3236, 0.032, 0.7067], ["O", 0.0138, 0.6801, 0.6984], ["Al", 0.9813, 0.4156, 0.8376], ["O", 0.0726, 0.6428, 0.8961], ["O", 0.5484, 0.3044, 0.7155], ["O", 0.8213, 0.3163, 0.8598], ["O", 0.3823, 0.052, 0.9233], ["O", 0.5963, 0.3554, 0.9126], ["O", 0.0413, 0.1467, 0.7853], ["Al", 0.8135, 0.3213, 0.6742], ["Al", 0.3595, 0.8821, 0.9439], ["O", 0.7868, 0.8691, 0.8293], ["O", 0.5064, 0.6402, 0.7023], ["Hf", 0.4616, 0.8674, 0.7543], ["O", 0.8412, 0.7271, 0.6624], ["O", 0.1416, 0.3389, 0.9591], ["O", 0.118, 0.9535, 0.7726], ["O", 0.5421, 0.7389, 0.7645], ["O", 0.4141, 0.2196, 0.762], ["O", 0.8633, 0.2235, 0.7566], ["O", 0.8395, 0.1439, 0.9582], ["O", 0.0455, 0.186, 0.7174], ["O", 0.2609, 0.183, 0.8124], ["O", 0.3798, 0.6825, 0.8648], ["Hf", 0.8571, 0.94, 0.8715], ["Al", 0.3618, 0.891, 0.8226], ["O", 0.7047, 0.8645, 0.9602], ["Al", 0.4929, 0.3181, 0.6795], ["O", 0.7811, 0.4967, 0.8242], ["Al", 0.4402, 0.1167, 0.7343], ["Al", 0.4364, 0.6677, 0.9366], ["O", 0.3199, 0.306, 0.6942], ["O", 0.8453, 0.0815, 0.9035], ["Al", 0.7126, 0.2294, 0.7679], ["O", 0.2854, 0.5457, 0.9156], ["O", 0.8511, 0.8246, 0.9085], ["O", 0.3906, 0.9327, 0.8613]]}, "structure_after_r2scan": {"lattice_angstrom": [[9.567, 5.524, 0.0], [-9.567, 5.524, 0.0], [0.0, 0.0, 45.248]], "sites_fractional": [["Ga", 0.9983, 0.4959, 0.6186], ["Ga", 0.1681, 0.8322, 0.6178], ["Ga", 0.0085, 0.0035, 0.622], ["Ga", 0.1658, 0.3307, 0.6187], ["Ga", 0.3363, 0.6637, 0.6193], ["Ga", 0.34, 0.1645, 0.6173], ["Ga", 0.5064, 0.4983, 0.6202], ["Ga", 0.6701, 0.8316, 0.6215], ["Ga", 0.5022, 0.9935, 0.6192], ["Ga", 0.6659, 0.3309, 0.6205], ["Ga", 0.8345, 0.6699, 0.6218], ["Ga", 0.8328, 0.1647, 0.6215], ["N", 0.1681, 0.6637, 0.6063], ["N", 0.3362, 0.9956, 0.6043], ["N", 0.1716, 0.1656, 0.6056], ["N", 0.3374, 0.4969, 0.6062], ["N", 0.5042, 0.829, 0.6053], ["N", 0.504, 0.3344, 0.6049], ["N", 0.6688, 0.6662, 0.6063], ["N", 0.8382, 0.999, 0.6079], ["N", 0.6651, 0.1639, 0.6058], ["N", 0.8324, 0.502, 0.6065], ["N", 0.0007, 0.834, 0.6062], ["N", 0.9995, 0.3301, 0.605], ["Ga", 0.1669, 0.6661, 0.5627], ["Ga", 0.3342, 0.9995, 0.5619], ["Ga", 0.1667, 0.1661, 0.5626], ["Ga", 0.3343, 0.4994, 0.5629], ["Ga", 0.5011, 0.833, 0.5626], ["Ga", 0.5012, 0.3342, 0.5623], ["Ga", 0.6671, 0.6669, 0.5631], ["Ga", 0.8341, 1.0, 0.5639], ["Ga", 0.6665, 0.1665, 0.563], ["Ga", 0.8326, 0.5007, 0.5632], ["Ga", 0.9992, 0.8335, 0.563], ["Ga", 0.9994, 0.3323, 0.5625], ["N", 0.0, 0.5, 0.5485], ["N", 0.1667, 0.8333, 0.5485], ["N", 0.0, 0.0, 0.5485], ["N", 0.1667, 0.3333, 0.5485], ["N", 0.3333, 0.6667, 0.5485], ["N", 0.3333, 0.1667, 0.5485], ["N", 0.5, 0.5, 0.5485], ["N", 0.6667, 0.8333, 0.5485], ["N", 0.5, 0.0, 0.5485], ["N", 0.6667, 0.3333, 0.5485], ["N", 0.8333, 0.6667, 0.5485], ["N", 0.8333, 0.1667, 0.5485], ["Ga", 0.0, 0.5, 0.5053], ["Ga", 0.1667, 0.8333, 0.5053], ["Ga", 0.0, 0.0, 0.5053], ["Ga", 0.1667, 0.3333, 0.5053], ["Ga", 0.3333, 0.6667, 0.5053], ["Ga", 0.3333, 0.1667, 0.5053], ["Ga", 0.5, 0.5, 0.5053], ["Ga", 0.6667, 0.8333, 0.5053], ["Ga", 0.5, 0.0, 0.5053], ["Ga", 0.6667, 0.3333, 0.5053], ["Ga", 0.8333, 0.6667, 0.5053], ["Ga", 0.8333, 0.1667, 0.5053], ["N", 0.1667, 0.6667, 0.4911], ["N", 0.3333, 1.0, 0.4911], ["N", 0.1667, 0.1667, 0.4911], ["N", 0.3333, 0.5, 0.4911], ["N", 0.5, 0.8333, 0.4911], ["N", 0.5, 0.3333, 0.4911], ["N", 0.6667, 0.6667, 0.4911], ["N", 0.8333, 1.0, 0.4911], ["N", 0.6667, 0.1667, 0.4911], ["N", 0.8333, 0.5, 0.4911], ["N", 0.0, 0.8333, 0.4911], ["N", 1.0, 0.3333, 0.4911], ["Ga", 0.1667, 0.6667, 0.4479], ["Ga", 0.3333, 1.0, 0.4479], ["Ga", 0.1667, 0.1667, 0.4479], ["Ga", 0.3333, 0.5, 0.4479], ["Ga", 0.5, 0.8333, 0.4479], ["Ga", 0.5, 0.3333, 0.4479], ["Ga", 0.6667, 0.6667, 0.4479], ["Ga", 0.8333, 1.0, 0.4479], ["Ga", 0.6667, 0.1667, 0.4479], ["Ga", 0.8333, 0.5, 0.4479], ["Ga", 0.0, 0.8333, 0.4479], ["Ga", 1.0, 0.3333, 0.4479], ["N", 0.0, 0.5, 0.4337], ["N", 0.1667, 0.8333, 0.4337], ["N", 0.0, 0.0, 0.4337], ["N", 0.1667, 0.3333, 0.4337], ["N", 0.3333, 0.6667, 0.4337], ["N", 0.3333, 0.1667, 0.4337], ["N", 0.5, 0.5, 0.4337], ["N", 0.6667, 0.8333, 0.4337], ["N", 0.5, 0.0, 0.4337], ["N", 0.6667, 0.3333, 0.4337], ["N", 0.8333, 0.6667, 0.4337], ["N", 0.8333, 0.1667, 0.4337], ["Ga", 0.0, 0.5, 0.3905], ["Ga", 0.1667, 0.8333, 0.3905], ["Ga", 0.0, 0.0, 0.3905], ["Ga", 0.1667, 0.3333, 0.3905], ["Ga", 0.3333, 0.6667, 0.3905], ["Ga", 0.3333, 0.1667, 0.3905], ["Ga", 0.5, 0.5, 0.3905], ["Ga", 0.6667, 0.8333, 0.3905], ["Ga", 0.5, 0.0, 0.3905], ["Ga", 0.6667, 0.3333, 0.3905], ["Ga", 0.8333, 0.6667, 0.3905], ["Ga", 0.8333, 0.1667, 0.3905], ["N", 0.1667, 0.6667, 0.3763], ["N", 0.3333, 1.0, 0.3763], ["N", 0.1667, 0.1667, 0.3763], ["N", 0.3333, 0.5, 0.3763], ["N", 0.5, 0.8333, 0.3763], ["N", 0.5, 0.3333, 0.3763], ["N", 0.6667, 0.6667, 0.3763], ["N", 0.8333, 1.0, 0.3763], ["N", 0.6667, 0.1667, 0.3763], ["N", 0.8333, 0.5, 0.3763], ["N", 0.0, 0.8333, 0.3763], ["N", 1.0, 0.3333, 0.3763], ["H", 0.3333, 1.0, 0.3538], ["H", 0.1667, 0.1667, 0.3538], ["H", 0.3333, 0.5, 0.3538], ["H", 0.5, 0.8333, 0.3538], ["H", 0.6667, 0.6667, 0.3538], ["H", 0.6667, 0.1667, 0.3538], ["H", 0.8333, 0.5, 0.3538], ["H", 0.0, 0.8333, 0.3538], ["H", 1.0, 0.3333, 0.3538], ["Ga", 0.998, 0.5037, 0.999], ["Ga", 0.1683, 0.8345, 0.0013], ["Ga", 0.0009, 0.9981, 0.0002], ["Ga", 0.1605, 0.3345, 0.9993], ["Ga", 0.3328, 0.6741, 0.0012], ["Ga", 0.3267, 0.1689, 0.9985], ["Ga", 0.4909, 0.5056, 0.9963], ["Ga", 0.6697, 0.8391, 0.0012], ["Ga", 0.505, 0.0042, 0.0015], ["Ga", 0.6636, 0.3321, 0.0018], ["Ga", 0.8242, 0.6605, 0.0015], ["Ga", 0.8357, 0.1673, 0.9993], ["N", 0.1653, 0.6682, 0.0148], ["N", 0.3372, 0.0065, 0.0144], ["N", 0.1613, 0.1679, 0.0144], ["N", 0.3281, 0.5026, 0.0133], ["N", 0.5037, 0.8377, 0.0153], ["N", 0.495, 0.3389, 0.0121], ["N", 0.6585, 0.6661, 0.014], ["N", 0.8375, 0.0027, 0.0148], ["N", 0.6706, 0.1691, 0.0146], ["N", 0.8292, 0.4991, 0.0148], ["N", 0.9964, 0.8282, 0.0142], ["N", 0.9962, 0.3362, 0.0138], ["Ga", 0.1662, 0.6665, 0.0576], ["Ga", 0.3343, 0.0016, 0.0573], ["Ga", 0.1658, 0.1669, 0.0572], ["Ga", 0.3329, 0.5, 0.0567], ["Ga", 0.5007, 0.834, 0.0579], ["Ga", 0.4983, 0.3345, 0.0563], ["Ga", 0.6645, 0.6659, 0.0572], ["Ga", 0.8345, 0.0008, 0.0575], ["Ga", 0.6678, 0.1669, 0.0576], ["Ga", 0.8335, 0.5001, 0.0576], ["Ga", 0.9995, 0.8327, 0.0574], ["Ga", 0.9995, 0.3337, 0.0568], ["N", 0.0, 0.5, 0.0715], ["N", 0.1667, 0.8333, 0.0715], ["N", 0.0, 0.0, 0.0715], ["N", 0.1667, 0.3333, 0.0715], ["N", 0.3333, 0.6667, 0.0715], ["N", 0.3333, 0.1667, 0.0715], ["N", 0.5, 0.5, 0.0715], ["N", 0.6667, 0.8333, 0.0715], ["N", 0.5, 0.0, 0.0715], ["N", 0.6667, 0.3333, 0.0715], ["N", 0.8333, 0.6667, 0.0715], ["N", 0.8333, 0.1667, 0.0715], ["Ga", 0.0, 0.5, 0.1148], ["Ga", 0.1667, 0.8333, 0.1148], ["Ga", 0.0, 0.0, 0.1148], ["Ga", 0.1667, 0.3333, 0.1148], ["Ga", 0.3333, 0.6667, 0.1148], ["Ga", 0.3333, 0.1667, 0.1148], ["Ga", 0.5, 0.5, 0.1148], ["Ga", 0.6667, 0.8333, 0.1148], ["Ga", 0.5, 0.0, 0.1148], ["Ga", 0.6667, 0.3333, 0.1148], ["Ga", 0.8333, 0.6667, 0.1148], ["Ga", 0.8333, 0.1667, 0.1148], ["N", 0.1667, 0.6667, 0.1289], ["N", 0.3333, 1.0, 0.1289], ["N", 0.1667, 0.1667, 0.1289], ["N", 0.3333, 0.5, 0.1289], ["N", 0.5, 0.8333, 0.1289], ["N", 0.5, 0.3333, 0.1289], ["N", 0.6667, 0.6667, 0.1289], ["N", 0.8333, 1.0, 0.1289], ["N", 0.6667, 0.1667, 0.1289], ["N", 0.8333, 0.5, 0.1289], ["N", 0.0, 0.8333, 0.1289], ["N", 1.0, 0.3333, 0.1289], ["Ga", 0.1667, 0.6667, 0.1722], ["Ga", 0.3333, 1.0, 0.1722], ["Ga", 0.1667, 0.1667, 0.1722], ["Ga", 0.3333, 0.5, 0.1722], ["Ga", 0.5, 0.8333, 0.1722], ["Ga", 0.5, 0.3333, 0.1722], ["Ga", 0.6667, 0.6667, 0.1722], ["Ga", 0.8333, 1.0, 0.1722], ["Ga", 0.6667, 0.1667, 0.1722], ["Ga", 0.8333, 0.5, 0.1722], ["Ga", 0.0, 0.8333, 0.1722], ["Ga", 1.0, 0.3333, 0.1722], ["N", 0.0, 0.5, 0.1863], ["N", 0.1667, 0.8333, 0.1863], ["N", 0.0, 0.0, 0.1863], ["N", 0.1667, 0.3333, 0.1863], ["N", 0.3333, 0.6667, 0.1863], ["N", 0.3333, 0.1667, 0.1863], ["N", 0.5, 0.5, 0.1863], ["N", 0.6667, 0.8333, 0.1863], ["N", 0.5, 0.0, 0.1863], ["N", 0.6667, 0.3333, 0.1863], ["N", 0.8333, 0.6667, 0.1863], ["N", 0.8333, 0.1667, 0.1863], ["Ga", 0.0, 0.5, 0.2296], ["Ga", 0.1667, 0.8333, 0.2296], ["Ga", 0.0, 0.0, 0.2296], ["Ga", 0.1667, 0.3333, 0.2296], ["Ga", 0.3333, 0.6667, 0.2296], ["Ga", 0.3333, 0.1667, 0.2296], ["Ga", 0.5, 0.5, 0.2296], ["Ga", 0.6667, 0.8333, 0.2296], ["Ga", 0.5, 0.0, 0.2296], ["Ga", 0.6667, 0.3333, 0.2296], ["Ga", 0.8333, 0.6667, 0.2296], ["Ga", 0.8333, 0.1667, 0.2296], ["N", 0.1667, 0.6667, 0.2437], ["N", 0.3333, 1.0, 0.2437], ["N", 0.1667, 0.1667, 0.2437], ["N", 0.3333, 0.5, 0.2437], ["N", 0.5, 0.8333, 0.2437], ["N", 0.5, 0.3333, 0.2437], ["N", 0.6667, 0.6667, 0.2437], ["N", 0.8333, 1.0, 0.2437], ["N", 0.6667, 0.1667, 0.2437], ["N", 0.8333, 0.5, 0.2437], ["N", 0.0, 0.8333, 0.2437], ["N", 1.0, 0.3333, 0.2437], ["H", 0.3333, 1.0, 0.2663], ["H", 0.1667, 0.1667, 0.2663], ["H", 0.3333, 0.5, 0.2663], ["H", 0.5, 0.8333, 0.2663], ["H", 0.6667, 0.6667, 0.2663], ["H", 0.6667, 0.1667, 0.2663], ["H", 0.8333, 0.5, 0.2663], ["H", 0.0, 0.8333, 0.2663], ["H", 1.0, 0.3333, 0.2663], ["O", 0.8497, 0.5681, 0.9143], ["Al", 0.0196, 0.8411, 0.6781], ["O", 0.3302, 0.9507, 0.7617], ["O", 0.1571, 0.4812, 0.7069], ["O", 0.4014, 0.0653, 0.8133], ["O", 0.2096, 0.8694, 0.9616], ["Al", 0.9768, 0.255, 0.7845], ["Al", 0.2251, 0.6279, 0.8886], ["Al", 0.1607, 0.5499, 0.7824], ["O", 0.4615, 0.847, 0.7134], ["Al", 0.6091, 0.8304, 0.8274], ["Al", 0.2923, 0.076, 0.7849], ["Al", 0.1145, 0.1949, 0.8237], ["O", 0.6658, 0.3309, 0.662], ["O", 0.6325, 0.5625, 0.869], ["Al", 0.9751, 0.5154, 0.9232], ["Al", 0.7117, 0.4827, 0.9387], ["Al", 0.686, 0.0, 0.9365], ["O", 0.3243, 0.8092, 0.9067], ["Al", 0.9222, 0.7019, 0.7271], ["Al", 0.5557, 0.3726, 0.7507], ["Al", 0.6844, 0.6945, 0.7562], ["Al", 0.4914, 0.8002, 0.6792], ["O", 0.001, 0.8814, 0.7154], ["O", 0.1637, 0.3236, 0.659], ["Hf", 0.998, 0.0086, 0.7496], ["Al", 0.8094, 0.215, 0.8924], ["O", 0.5365, 0.4889, 0.6622], ["O", 0.1368, 0.5056, 0.8576], ["O", 0.7686, 0.6493, 0.7866], ["O", 0.5547, 0.8293, 0.9175], ["O", 0.4988, 0.8719, 0.8069], ["O", 0.1025, 0.3947, 0.7616], ["O", 0.2004, 0.7844, 0.8102], ["Hf", 0.7438, 0.6527, 0.8335], ["O", 0.967, 0.4688, 0.6583], ["O", 0.8097, 0.8758, 0.754], ["Al", 0.6951, 0.3115, 0.8344], ["O", 0.3898, 0.159, 0.6562], ["Al", 0.2084, 0.221, 0.8798], ["O", 0.9448, 0.3453, 0.9145], ["O", 0.7125, 0.2172, 0.8062], ["O", 0.2534, 0.3424, 0.8487], ["O", 0.4618, 0.938, 0.659], ["Al", 0.4841, 0.8509, 0.8822], ["Al", 0.6646, 0.6636, 0.6832], ["O", 0.1223, 0.8998, 0.9076], ["Al", 0.829, 0.8181, 0.9461], ["Al", 0.2806, 0.3825, 0.9301], ["O", 0.0527, 0.0201, 0.6633], ["Hf", 0.3237, 0.4868, 0.6879], ["O", 0.5774, 0.085, 0.7481], ["Al", 0.0374, 0.5324, 0.6936], ["O", 0.6534, 0.1285, 0.9126], ["O", 0.9901, 0.5319, 0.9605], ["Al", 0.9909, 0.2279, 0.9339], ["O", 0.7392, 0.6443, 0.7206], ["O", 0.2485, 0.6976, 0.7601], ["O", 0.3613, 0.7305, 0.962], ["O", 0.1721, 0.8614, 0.6583], ["O", 0.2826, 0.1068, 0.8718], ["Al", 0.5306, 0.3972, 0.8825], ["Al", 0.0052, 0.3157, 0.7282], ["O", 0.0095, 0.2817, 0.8222], ["O", 0.9944, 0.4943, 0.8011], ["O", 0.6572, 0.3268, 0.9611], ["O", 0.4479, 0.5213, 0.9542], ["O", 0.5217, 0.5016, 0.7635], ["Al", 0.9642, 0.7366, 0.8955], ["O", 0.9992, 0.9491, 0.9594], ["O", 0.7685, 0.6423, 0.9607], ["O", 0.2831, 0.1604, 0.9594], ["Al", 0.1374, 0.1838, 0.6836], ["Al", 0.2938, 0.9641, 0.8899], ["O", 0.9153, 0.7708, 0.86], ["O", 0.6427, 0.8029, 0.6623], ["O", 0.5396, 0.2925, 0.8514], ["Al", 0.1621, 0.8025, 0.7728], ["O", 0.7198, 0.3918, 0.764], ["Al", 0.2968, 0.5198, 0.8434], ["O", 0.646, 0.9146, 0.8629], ["Al", 0.1744, 0.9937, 0.943], ["Al", 0.3412, 0.9891, 0.6721], ["O", 0.8962, 0.3708, 0.7091], ["Al", 0.8518, 0.5389, 0.7863], ["Al", 0.3729, 0.1655, 0.8386], ["O", 0.1255, 0.2261, 0.9126], ["O", 0.3463, 0.6483, 0.6601], ["Al", 0.4563, 0.5824, 0.7875], ["O", 0.9849, 0.6656, 0.7601], ["O", 0.8113, 0.1705, 0.6606], ["O", 0.5329, 0.0105, 0.9598], ["O", 0.5454, 0.6435, 0.8216], ["O", 0.2911, 0.5355, 0.8036], ["O", 0.0397, 0.0958, 0.8579], ["O", 0.3704, 0.3557, 0.8991], ["Al", 0.5543, 0.1892, 0.9324], ["O", 0.32, 0.0249, 0.7069], ["O", 0.0113, 0.6726, 0.6985], ["Al", 0.9835, 0.4131, 0.8373], ["O", 0.0735, 0.6388, 0.8958], ["O", 0.5474, 0.296, 0.7155], ["O", 0.8241, 0.312, 0.8599], ["O", 0.3822, 0.0488, 0.9234], ["O", 0.5965, 0.3508, 0.9129], ["O", 0.0328, 0.1324, 0.7862], ["Al", 0.8101, 0.3141, 0.6744], ["Al", 0.3598, 0.88, 0.9436], ["O", 0.7843, 0.8613, 0.8293], ["O", 0.5052, 0.6366, 0.702], ["Hf", 0.4577, 0.8592, 0.7554], ["O", 0.8403, 0.7222, 0.6623], ["O", 0.1418, 0.3353, 0.959], ["O", 0.1167, 0.9486, 0.7727], ["O", 0.5411, 0.7317, 0.7647], ["O", 0.4098, 0.2117, 0.7617], ["O", 0.8576, 0.2113, 0.7559], ["O", 0.8404, 0.1413, 0.9585], ["O", 0.0431, 0.177, 0.717], ["O", 0.2573, 0.1732, 0.8127], ["O", 0.3815, 0.6813, 0.8644], ["Hf", 0.8567, 0.9343, 0.8713], ["Al", 0.368, 0.8983, 0.8233], ["O", 0.7061, 0.8624, 0.9602], ["Al", 0.4919, 0.3117, 0.6799], ["O", 0.7843, 0.491, 0.8244], ["Al", 0.4357, 0.1062, 0.7347], ["Al", 0.4358, 0.6657, 0.9365], ["O", 0.3202, 0.3009, 0.6946], ["O", 0.8447, 0.0764, 0.9044], ["Al", 0.7105, 0.2219, 0.768], ["O", 0.2849, 0.544, 0.9156], ["O", 0.8516, 0.8203, 0.9085], ["O", 0.3991, 0.9387, 0.862]]}, "definitions": "The barrier for holes is the channel's valence edge less the insulator's, and that for electrons is the insulator's conduction edge less the channel's. By our own rule, the glass's valence edge passes over one filled level for every 20 anions, which in oxides usually puts it 0.2 to 0.7 eV under the highest, and with nitrogen can put it further. Its conduction edge passes over up to as many empty levels that are spread over fewer than ten atoms.", "run_times": ["r²SCAN and HSE06 on the channel's crystal (4 atoms): 11 s on 16 vCPUs (Intel Xeon).", "melt, quench and vibrations of the glass with PET-MAD, 6 runs (120 atoms): 1,011 to 3,952 s each on 4 vCPUs (AMD EPYC, Intel Xeon).", "r²SCAN relaxation of the glass in the DFT code, 6 runs (120 atoms): 106 to 282 s each on 16 vCPUs (AMD EPYC, Intel Xeon).", "levels of the glass in the DFT code, once with HSE06 and twice with dielectric-dependent PBE0, 6 runs (120 atoms): 231 to 403 s each on 16 vCPUs (AMD EPYC, Intel Xeon).", "melt and quench of the insulator on the channel with PET-MAD, 10 runs (302 atoms): 782 to 4,257 s each on 16 vCPUs (AMD EPYC, Intel Xeon).", "r²SCAN relaxation of the stack in the DFT code, 10 runs (392 atoms): 305 to 552 s each on 16 vCPUs (AMD EPYC, Intel Xeon)."]}